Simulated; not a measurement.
{"series": "Capture at the levels of Cr_Ti in anatase TiO₂", "what_changes": "the charge", "about": "These values are gathered from the members' own records, and the series may have further members that aren't given here. A pair of members is compared in the methods that have both. The methods disagree on it if two put it in opposite orders, each by more than any stated margin, and it's otherwise too close to tell if one is within that margin. Signs are counted likewise. A percentage is null where the mean size is within the margin. Agreement between methods doesn't show that they're right.", "quantities": [{"quantity": "the level above the valence band, in eV", "methods_and_checks": ["DFT, in supercells of 120 to 224 sites, with the screened hybrid HSE06, r²SCAN with 1/ε∞ of exact exchange (DD-r²SCAN), the middle-range hybrid HISS and plain r²SCAN. Each has its own band edges and its own curves, along the line between the two charges' minima. A small v is a vacancy. HSE06's levels passed their lab check, missing 55 measured ones, mostly in Si, Ge and GaN, by 0.13 eV on average (10% of the gap), while HISS's and r²SCAN's failed it. HSE06's differences within a host missed by 0.14 eV, nearly their own mean size, its only three in oxides were about 0.4 eV too shallow, and no gate oxide or silicon nitride was checked."], "members": [{"member": "(+3/+2)", "note": "Its own record has further notes. The search for starts, in HSE06 or r²SCAN, met a state well under its own lowest Cr_Ti(+3), at this charge or another, in which the host had rearranged further or another defect had formed. That state wasn't taken as a start. The search for starts, in HSE06 or r²SCAN, met a state well under its own lowest Cr_Ti(+2), at this charge or another, in which the host had rearranged further or another defect had formed. That state wasn't taken as a start.", "DD-r²SCAN": 0.74, "HISS": 0.59, "r²SCAN": 0.49}, {"member": "(+2/+1)", "note": "Its own record has further notes. The search for starts, in HSE06 or r²SCAN, met a state well under its own lowest Cr_Ti(+2), at this charge or another, in which the host had rearranged further or another defect had formed. That state wasn't taken as a start.", "HSE06": 0.72, "DD-r²SCAN": 0.92, "HISS": 1.28, "r²SCAN": 0.04}, {"member": "(+1/0)", "HSE06": 1.23, "DD-r²SCAN": 1.28, "HISS": 1.27, "r²SCAN": 0.97}, {"member": "(0/-1)", "note": "Its own record has further notes.", "HSE06": 1.81, "DD-r²SCAN": 1.85, "HISS": 1.98, "r²SCAN": 1.45}]}, {"quantity": "the mean of the two charges' relaxation energies, in eV", "methods_and_checks": ["DFT, in supercells of 120 to 224 sites, with the screened hybrid HSE06, r²SCAN with 1/ε∞ of exact exchange (DD-r²SCAN), the middle-range hybrid HISS and plain r²SCAN. Each has its own band edges and its own curves, along the line between the two charges' minima. A small v is a vacancy. These missed their lab check: 20 in HSE06, mostly in GaN, were too large by 0.17 eV on average (53% of their mean), as an offset and not a factor, though changes within a host were good to 28%."], "members": [{"member": "(+3/+2)", "note": "Its own record has further notes.", "HSE06": 1.12, "DD-r²SCAN": 1.06, "HISS": 1.27, "r²SCAN": 0.85}, {"member": "(+2/+1)", "note": "Its own record has further notes. HSE06's, DD-r²SCAN's and r²SCAN's rest on an extended curve. In HSE06, DD-r²SCAN, HISS and r²SCAN Cr_Ti(+1) changes its electronic state on the way to the conduction band, probably as its remaining hole hops to the carrier's atom.", "HSE06": 1.25, "DD-r²SCAN": 1.27, "HISS": 1.51, "r²SCAN": 0.88}, {"member": "(+1/0)", "HSE06": 1.18, "DD-r²SCAN": 1.13, "HISS": 1.33, "r²SCAN": 0.9}, {"member": "(0/-1)", "note": "Its own record has further notes.", "HSE06": 1.1, "DD-r²SCAN": 1.1, "HISS": 1.21, "r²SCAN": 0.91}], "agreement": {"margin": 0.03, "all methods": {"on_each_member's_sign": {"agree": 4, "disagree": 0}, "on_each_pair's_order": {"too_close_to_tell": 4}}, "DD-r²SCAN against HSE06": {"on_each_member's_sign": {"agree": 4, "disagree": 0}, "on_each_pair's_order": {"agree": 4, "disagree": 0}, "mean_difference": -0.0225, "mean_absolute_difference_as_percent_of_the_mean_size": 2.8, "mean_absolute_difference_in_changes_between_members_as_percent_of_their_mean_size": 56.9}, "HISS against HSE06": {"on_each_member's_sign": {"agree": 4, "disagree": 0}, "on_each_pair's_order": {"agree": 5, "disagree": 0}, "mean_difference": 0.167, "mean_absolute_difference_as_percent_of_the_mean_size": 14.4, "mean_absolute_difference_in_changes_between_members_as_percent_of_their_mean_size": 88.2}, "r²SCAN against HSE06": {"on_each_member's_sign": {"agree": 4, "disagree": 0}, "on_each_pair's_order": {"disagree": 0, "too_close_to_tell": 5}, "mean_difference": -0.278, "mean_absolute_difference_as_percent_of_the_mean_size": 23.9, "mean_absolute_difference_in_changes_between_members_as_percent_of_their_mean_size": 107.8}}}, {"quantity": "the classical barrier to capturing an electron, in eV, where the level is in the gap and the curves give one under 2.5", "methods_and_checks": ["DFT, in supercells of 120 to 224 sites, with the screened hybrid HSE06, r²SCAN with 1/ε∞ of exact exchange (DD-r²SCAN), the middle-range hybrid HISS and plain r²SCAN. Each has its own band edges and its own curves, along the line between the two charges' minima. A small v is a vacancy. These missed their lab check: half of 16 in HSE06 were 0.12 to 2.3 eV where the measured activation energy is under 0.09, so a high one doesn't show that the real capture is slow."], "members": [{"member": "(+3/+2)", "note": "Its own record has further notes. HSE06's, DD-r²SCAN's, HISS's and r²SCAN's rest on an extended curve."}, {"member": "(+2/+1)", "note": "Its own record has further notes. HSE06's, DD-r²SCAN's, HISS's and r²SCAN's rest on an extended curve. In HSE06, DD-r²SCAN, HISS and r²SCAN Cr_Ti(+1) changes its electronic state on the way to the conduction band, probably as its remaining hole hops to the carrier's atom."}, {"member": "(+1/0)", "note": "r²SCAN's rests on an extended curve.", "r²SCAN": 0.09}, {"member": "(0/-1)", "note": "Its own record has further notes. r²SCAN's rests on an extended curve.", "r²SCAN": 0.0}]}, {"quantity": "the classical barrier to capturing a hole, in eV, where the level is in the gap and the curves give one under 2.5", "methods_and_checks": ["DFT, in supercells of 120 to 224 sites, with the screened hybrid HSE06, r²SCAN with 1/ε∞ of exact exchange (DD-r²SCAN), the middle-range hybrid HISS and plain r²SCAN. Each has its own band edges and its own curves, along the line between the two charges' minima. A small v is a vacancy. These missed their lab check: half of 16 in HSE06 were 0.12 to 2.3 eV where the measured activation energy is under 0.09, so a high one doesn't show that the real capture is slow."], "members": [{"member": "(+3/+2)", "note": "Its own record has further notes. DD-r²SCAN's rests on an extended curve.", "HSE06": 0.05, "DD-r²SCAN": 0.02, "HISS": 0.09, "r²SCAN": 0.03}, {"member": "(+2/+1)", "note": "Its own record has further notes. HSE06's, DD-r²SCAN's and r²SCAN's rest on an extended curve.", "HSE06": 0.05, "DD-r²SCAN": 0.02, "HISS": 0.01}, {"member": "(+1/0)", "note": "r²SCAN's rests on an extended curve.", "HSE06": 0.02, "DD-r²SCAN": 0.04, "HISS": 0.0, "r²SCAN": 0.01}, {"member": "(0/-1)", "note": "Its own record has further notes. HSE06's, DD-r²SCAN's, HISS's and r²SCAN's rest on an extended curve.", "r²SCAN": 0.09}]}]}